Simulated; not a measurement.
{"formula": "NiTiF6", "space_group": "Fm-3m", "property": "magnetic ordering temperature, exchange couplings and magnons", "method": {"name": "r²SCAN+U (U = 2.4 eV on Ni and 1.4 eV on Ti) fit to collinear orders' energies, with a classical Monte Carlo", "program": "The DFT code and UppASD 6.0.2", "known_error": "On oxides and fluorides with a U it was mostly too low, and came within a quarter of the measured ordering temperature for 7 of 9 in our first test but only 1 of 11 in a second, where it gave 0.1 to 2 times the measured one, and it was far too high for a ferromagnetic iodide."}, "notes": ["The couplings are from the energies of collinear orders, with the relaxed crystal held. 10 runs were made, in cells of up to 32 atoms. The k-meshes have 24 to 49 points.", "The magnons are from linear spin-wave theory without anisotropy.", "The Curie–Weiss temperature is much rougher than an ordering temperature, and can have the wrong sign where couplings compete.", "A coupling's neighbours are the number of such pairs that an atom of its first site has, on average.", "With the same couplings, quantum spins S would have mean-field and Curie–Weiss temperatures (S + 1)/S times as large as these classical ones.", "With a U the couplings and magnons may still be too strong. Classical spins order too low, which can hide that in the temperature.", "The remaining notes are on the crystal's structure and ground state.", "In our tests on five chlorides and bromides, the gap in r²SCAN with a U was up to 1.5 eV too narrow. We have tested no fluoride, whose gap may be several eV too narrow.", "r²SCAN+U can choose the wrong magnetic order, or give one to a crystal that really has none."], "caution": "The crystal's structure or ground state is in some doubt; see the notes after the results.", "structure": {"cell": {"a": 7.72}, "sites": [["Ni", "4a", 0, 0, 0], ["Ti", "4b", 0.5, 0.5, 0.5], ["F", "24e", 0.2578, 0, 0]], "relaxed_in": "r²SCAN+U (U = 2.4 eV on Ni and 1.4 eV on Ti)", "starting_structure": "a calculated one from the Alexandria database"}, "values": {"neel_temperature_K": 8.0, "mean_field_temperature_K": 11, "curie_weiss_temperature_K": -11, "model_keeps_the_order": true, "magnon_bandwidth_meV": 2.9, "fastest_magnon_speed_km_per_s": 2.0, "mean_spins_with_what_they_induce_μB": {"Ni": 2.0}, "chief_couplings": [{"pair": "Ni–Ni", "distance_Å": 5.46, "neighbours": 12, "spins": "half opposed", "J_meV": -0.01}, {"pair": "Ni–Ni", "distance_Å": 7.72, "neighbours": 6, "spins": "opposed", "J_meV": -0.47}]}, "ground_state": {"method": "r²SCAN+U", "program": "dft", "energy_above_hull_meV_per_atom": 11, "magnetic_order": "antiferromagnetic"}, "notes_on_the_results": {"notes": ["They are fitted to E = −Σ J e·e over pairs of unit vectors, so a positive J favours parallel spins. There are 2 couplings, out to 7.7 Å, which take in those of longer bonds. The fit misses the energies by 0.00 meV per spin, where those energies span 2.9 meV per spin.", "All of one atom's couplings add up to: Ni +2.81 meV. In such a sum each counts as positive where it favours this order. In the model, parallel spins lie 2.9 meV per spin above this order, with the structure held.", "In the model this order is stable against every small turn, so no spiral, canting or other order lies lower.", "The remaining notes are on the crystal's structure and ground state.", "The crystal lies 11 meV per atom above another structure of this formula, one from our own calculations in space group R-3."]}, "run_times": {"this_property": ["r²SCAN+U single point, 8 runs (spin-polarised): from 10 s (16 atoms, 49 k-points) to 38 s (32 atoms, 24 k-points) on 4 vCPUs (AMD EPYC), summing to 2.7 min.", "r²SCAN+U single point, 2 runs (32 atoms, 24 k-points, spin-polarised): 10 to 17 s each on 16 vCPUs (AMD EPYC).", "UppASD, classical Heisenberg Monte Carlo temperature scan with the model's ground state and spin waves (2 spins and 18 couplings per cell, supercells of some thousands of spins): 27 s on 16 vCPUs (AMD EPYC).", "Together these used 25 vCPU-minutes."]}}